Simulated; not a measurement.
{"formula": "Li2MoO4", "space_group": "R-3", "property": "the electronic and static permittivities, Born charges and optical vibrations at Γ", "method": {"name": "the dielectric response, starting from the crystal as relaxed in PBEsol", "program": "our DFT code", "run_in": "PBEsol", "as_run": ["Our DFT code calculated the response to a field and the vibrations at Γ by perturbation theory in PBEsol, for the relaxed crystal."], "by_quantity": ["birefringence: PBEsol, of the electrons alone, at long wavelengths; in size", "refractive index: PBEsol, of the electrons alone, at long wavelengths"], "in_general": "Perturbation theory gives the electronic permittivity and, except in most magnets, the Born charges. Where it can't take the ground state's functional, another stands in. Harmonic vibrations give the ions' part. Against measurements, r²SCAN's electronic permittivity was typically 5% off (HSE06's 2%), at worst 31% high or 66% low, and the top frequency 3%. Across 120 crystals, r²SCAN's static permittivity was typically 4% off below 20, and 21% above. Our DFT code gives the electrons' response and force constants. A repeat uses VASP. Our own scripts take slopes where runs give only forces or Berry phases, impose symmetry and sum rules, find the modes, and apply Gonze and Lee's formulas."}, "notes": ["Our DFT code calculated the response to a field and the vibrations at Γ by perturbation theory in PBEsol, for the relaxed crystal."], "structure": {"cell": {"a": 14.331, "c": 9.551}, "sites": [["Li", "18f", 0.0193, 0.2118, 0.414], ["Li", "18f", 0.023, 0.214, 0.0848], ["Mo", "18f", 0.0194, 0.2148, 0.7495], ["O", "18f", 0.0013, 0.328, 0.7484], ["O", "18f", 0.0876, 0.2136, 0.5956], ["O", "18f", 0.0894, 0.2149, 0.9028], ["O", "18f", 0.0984, 0.2085, 0.2498]], "relaxed_in": "PBEsol", "starting_structure": "a measured one from the Crystallography Open Database"}, "values": {"electronic_permittivity": 2.9, "static_permittivity": 5.5, "refractive_index": 1.704, "birefringence": 0.003, "lowest_optical_vibration_at_Γ_in_cm⁻¹": 52, "highest_vibration_at_Γ_without_the_longitudinal_shift_in_cm⁻¹": 913, "highest_vibration_at_Γ_with_the_longitudinal_shift_in_cm⁻¹": 924}, "notes_on_the_results": {"notes": ["Electronic permittivity ε∞, with the ions held: 2.90 in the plane of a and b and 2.91 along c, with a mean of 2.90. Well below the gap and above the vibrations, the mean gives a refractive index of 1.704, and the birefringence is 0.003, with the higher index for a field along c.", "Born charges in e, as means over directions, with their range over an element's sites: Li +1.17 to +1.18, Mo +3.51, O −1.48 to −1.44.", "Static permittivity, with the ions free and the cell held: 5.42 in the plane of a and b and 5.69 along c, with a mean of 5.51. Of the 2.61 that the ions add to the mean, 0.53 comes from the vibration at 423 cm⁻¹ (kinetic energy 60% Li and 39% O) and 0.37 from that at 826 cm⁻¹ (80% O and 20% Mo). The lowest vibration that adds 0.1 or more is at 299 cm⁻¹ (68% O and 22% Li), and adds 0.16. The polar vibrations' mean frequency, weighted by what each adds and taken over inverse squares, is 349 cm⁻¹. That leaves out those under 130 cm⁻¹, which together add only 0.03.", "Optical vibrations at Γ, without the longitudinal shift, run from 52 to 913 cm⁻¹, and number 123. The lowest one's kinetic energy is 49% Mo and 46% O, and the highest one's 97% O. With the field that a long polar wave brings, the highest frequency in any direction is 924 cm⁻¹, and that vibration's kinetic energy is 81% O and 16% Mo."]}, "run_times": {"this_calculation": ["Our DFT code, PBEsol DFPT Γ-point phonons, permittivity and Born charges with their ground state (42 atoms, 3×3×3 k-mesh, 3×3×3 k-mesh for the density and further k-points of its own for the field's response): 1.7 min on 16 vCPUs (Intel Xeon)."]}}